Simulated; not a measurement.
{"formula": "Sr3EuIrO6", "space_group": "R-3c", "property": "relaxed structure and formation energy", "method": {"name": "r²SCAN", "program": "our DFT code", "known_error": "On oxides and halides in our tests, it missed measured formation enthalpies by 0.07 eV per atom and volumes by 1% on average. Its competing phases and elements may have used any of our builds. Put on one zero, their energies agreed within 0.13 meV per atom in nine of ten, but about one magnetic run in fifty ended in another state."}, "notes": ["A learned potential took the relaxation's first steps, and DFT finished it. No distortion of lower symmetry was looked for, except any that an order of spins or orbitals brings, so the crystal may be unstable against one.", "The values with spin–orbit coupling rest on a further run, with no atom moved and the spins started along c. All the others leave it out. In our tests on six compounds, our DFT code and VASP differed by 0.01 eV per atom on average in the coupling's effect on the formation energy.", "The hull is built from a list of measured and predicted phases of these elements, in the same method. Most of those were relaxed by a learned potential and then loosely by DFT, which in a few left the potential's cell as it was.", "In our tests the cohesive energies of 22 transition metals missed by 0.4 eV per atom on average, and a compound carries its elements' errors in proportion.", "Our list of phases has no other structure of this formula, so none was compared.", "r²SCAN puts Eu's filled 4f levels too high, which narrows the gap of a compound of divalent Eu or closes it, and its volume can be 5% too small. It also binds trivalent Eu too weakly, by about 0.6 eV for each Eu atom beyond its usual error, in our test against measurement.", "Its two gaps alone don't show whether spin–orbit coupling has inverted the bands.", "Beside the open 4f shell of trivalent Ce, Eu or Yb, the gap in r²SCAN usually opens at the 4f levels, and was 4 to 8 times too narrow in our tests on five oxides.", "r²SCAN can choose the wrong magnetic order, or give one to a crystal that really has none."], "caution": "Some of these results are doubtful; see the notes after them.", "values": {"formation_energy_eV_per_atom": -2.6, "energy_above_hull_meV_per_atom": 0, "cohesive_energy_eV_per_atom": 5.48, "band_gap_eV": 0.19, "gap_is_direct": false, "least_direct_gap_eV": 0.23, "density_g_per_cm3": 7.3, "volume_Å3_per_atom": 14.54, "magnetic_order": "antiferromagnetic", "kind_of_order_is_decided_in_this_method": true, "net_moment_μB_per_formula_unit": 0.0, "formation_energy_with_spin_orbit_eV_per_atom": -2.611, "band_gap_with_spin_orbit_eV": 0.29, "dimensions_of_bonding": 3, "is_polar": false, "nearest_neighbours_Å": {"Ir–O": 2.09, "Eu–O": 2.35, "Sr–O": 2.55}, "neighbours": {"Sr": "8 O at 2.55 to 2.76 Å", "Eu": "6 O at 2.35 Å [distorted EuO₆ trigonal prism]", "Ir": "6 O at 2.09 Å [IrO₆ octahedron]", "O": "1 Ir at 2.09 Å, 1 Eu at 2.35 Å and 4 Sr at 2.55 to 2.76 Å"}, "shortest_distances_of_other_pairs_Å": {"Eu–Ir": 2.88, "Sr–Ir": 3.26, "Sr–Eu": 3.61, "Sr–Sr": 3.66}, "lowest_mixture_of_other_formulas": [{"formula": "Sr7EuIr2O12", "space_group": "R32", "share_of_atoms": 0.857, "formation_energy_eV_per_atom": -2.548, "structure_is_by_analogy": true}, {"formula": "Eu2O3", "space_group": "Ia-3", "share_of_atoms": 0.13, "formation_energy_eV_per_atom": -3.137}, {"formula": "Ir", "share_of_atoms": 0.013}], "energy_above_that_mixture_meV_per_atom": -9}, "structure": {"cell": {"a": 9.804, "c": 11.527}, "sites": [["Sr", "18e", 0.3684, 0, 0.25], ["Eu", "6a", 0, 0, 0.25], ["Ir", "6b", 0, 0, 0], ["O", "36f", 0.0246, 0.1825, 0.3925]], "relaxed_in": "r²SCAN", "before_relaxation": {"source": "a guess, made by putting other elements into another crystal's structure, and relaxing or resizing it with learned potentials", "space_group": "R-3c", "cell": {"a": 9.824, "c": 11.535}, "sites": [["Sr", "18e", 0.3686, 0, 0.25], ["Eu", "6a", 0, 0, 0.25], ["Ir", "6b", 0, 0, 0], ["O", "36f", 0.0254, 0.1833, 0.3921]]}}, "notes_on_the_results": {"notes": ["Through its 8 O, Sr shares faces with 4 Sr and 2 Ir, edges with 4 Sr and 3 Eu, and corners with 4 Sr, 2 Eu and 2 Ir. Through its 6 O, Eu shares faces with 2 Ir, edges with 9 Sr, and corners with 6 Sr. Through its 6 O, Ir shares faces with 6 Sr and 2 Eu, and corners with 6 Sr.", "The formation energy is relative to fcc Sr (ferromagnetic in r²SCAN, unlike the real metal; the moments lower that metal by about 8 meV per Sr atom), distorted bcc Eu (antiferromagnetic in r²SCAN), fcc Ir and O₂ molecules.", "The relaxed crystal is itself among the listed phases, one built by analogy with a form of Sr₃CaIrO₆.", "Its Eu has a moment of about 6 μB, which marks it as trivalent, or nearly so. The real trivalent ion has no moment in its ground state, since its orbital moment, which is left out here, cancels its spin. r²SCAN also puts its one empty majority-spin 4f level at or just above the Fermi level, which closes any real gap or makes it far too narrow.", "The band gap is indirect, from the zone-boundary point k = (0.5, 0.5, 0) to a point near k = (0, 0, 0.65). The least direct gap lies at a point near k = (0, 0.58, 0.73). Here k is in the reciprocal axes of the conventional cell."]}, "run_times": {"relaxation_and_ground_state": ["The learned potential PET-OMat, first guess at the structure, which DFT may not use (22 atoms): 10 s on 4 vCPUs (AMD EPYC).", "Our DFT code, r²SCAN single point, 2 runs (22 atoms, spin-polarised): 29 s (32 k-points) and 31 s (54 k-points, light settings) on 4 vCPUs (Intel Xeon).", "Our DFT code, r²SCAN single point, 12 runs (spin-polarised): from 6 s (22 atoms, 128 k-points, light settings) to 59 s (44 atoms, 54 k-points, light settings) on 16 vCPUs, summing to 4.8 min.", "Our DFT code, r²SCAN relaxation (22 atoms, 128 k-points, spin-polarised, 6 steps): 40 s on 16 vCPUs (Intel Xeon).", "Our DFT code, r²SCAN single point with band energies, 3 runs (22 atoms, spin-polarised): from 25 s (128 k-points, bands at 69 k-points) to 63 s (128 k-points, bands at 47 k-points) on 16 vCPUs, summing to 1.9 min.", "Our DFT code, r²SCAN+SOC single point with band energies, 2 runs (22 atoms, 54 k-points): 91 s (with a search for the band edges over many further k-points) and 1.9 min (bands at 11 k-points) on 16 vCPUs (Intel Xeon).", "Together these used 2.9 vCPU-hours."]}}